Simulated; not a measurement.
{"step": "Rh(hfac)(CO)2* → Rh(CO)2* + hfac*", "covered_by": "B*, 37 in the cell, or 23.5 a nm²", "abbreviations": {"hfac": "hexafluoroacetylacetonate, C5HO2F6"}, "face": "Rh(111)", "about": "Part of a network of reactions for the thermal atomic layer deposition of Rh on itself. The slab was cut from the crystal at rev-vdW-DF2's lattice (a = 3.811 Å), and is 6.6 Å thick, with its lowest 50% of atoms held. In rev-vdW-DF2's tests of this slab with Cl, CO and an adatom, a finer k-mesh than the energies' moved an energy of adsorption by up to 0.01 eV (0.6%), a wider cell (where the site was the same) by 0.04 eV (2.1%), and more held layers by 0.06 eV (3.0%), where the percentages are of those energies' mean size. The clean slab has no moment in rev-vdW-DF2, but r²SCAN+rVV10 has a magnetic state that is 3 meV an atom lower, which isn't used.", "method": "Plane-wave PAW DFT in our DFT code. rev-vdW-DF2 made the structures and vibrations, from starts that learned potentials proposed, and r²SCAN+rVV10, optB88-vdW and RPBE are single points on those structures. optB88-vdW is close kin to rev-vdW-DF2, so their agreement shows little. RPBE has no dispersion, so it binds large fragments too weakly, to the slab and to each other. A star marks what is adsorbed. Energies are electronic, with no zero-point energy unless they say so. PET-MAD ran with D3 dispersion. The slab is Rh100, with its lowest 50 atoms held, in a cell of 1.57 nm² by 27.5 Å, with a dipole correction. Its k-mesh is 2×2 shifted for structures and 3×3 for energies, which are extrapolated from a Gaussian smearing of 0.2 eV. Each energy had a search for lower electronic states. rev-vdW-DF2's also tested for a magnet, and the other methods have spin only where it found one. In a bond or a structure the slab's atoms are marked (s) and the layer's (l), and z is from the slab's highest atom under the layer alone. Atoms count as bonded within 1.22 times the sum of their covalent radii plus 0.1 Å, and hollows of different stacking aren't told apart. Wavenumbers are with the slab held still, so by the reduced mass the stretch of a bond to one of its atoms is too low, by up to about half where that atom is much the lighter. The layer is held still too, so the stretch of a heavy atom's bond to one of its light atoms can be several times too low. The layer serves as the surface. Its atoms stay near their places in the lowest arrangement found in which all touch the slab, and none of the slab's moves by over about 1.8 Å. Each energy is taken against that layer alone. Whatever the equation names is added to the whole layer. Whether such a layer would form, or last at a process's temperature, isn't tested here. Each reactant and product is at its lowest found, in a cell of its own with the whole layer.", "the_layer_alone_in_rev-vdW-DF2": {"copies_by_their_bonds": {"B to 3 Rh": 19, "B to 2 Rh": 11, "B to 1 Rh": 7}, "contacts_of_bonding_length_between_copies": {"B–B": 61}}, "search": "The learned potential PET-MAD began 64 scans, and refined the lowest. DFT tried 2 of its lowest paths, and a lower one may exist. Moves between sites are taken to be faster than the step.", "known_errors": ["Against 15 barriers of small molecules on Ru, Rh, Ir and NiAl, derived from measurements (three are those of functionals that match molecular beams, one of them RPBE), the mean absolute error was 0.41 eV (46% of the mean size) in rev-vdW-DF2, 0.50 (55%) in r²SCAN+rVV10, 0.35 (39%) in optB88-vdW and 0.16 (18%) in RPBE. On average rev-vdW-DF2 put the 7 from the gas 0.56 eV (77%) too low, the 5 splittings on the surface 0.29 eV (31%) too low and the 3 recombinations 0.28 eV (22%) too high. In rev-vdW-DF2, 29 differences between them of over 0.2 eV (0.87 on average) were 58% off, and 86% had the right sign. So rev-vdW-DF2 missed our pass mark (0.2 eV and 25%, with differences under 50% off and 85% right in sign). RPBE met it. Trends between faces are barely tested. No measured case had a halogen, a precursor or a large ligand, or was on Mo or a silicide.", "In all 26 whole reactions that were checked against tabulated enthalpies (of metal halides, carbonyls and RuO₄), all four methods put the way from the gaseous precursor to the film too far uphill, by a mean 1.6 to 1.9 eV a molecule (47% to 57% of the mean size). Their spread doesn't show this error, and how it's shared among the steps is unknown.", "That check is of clean faces. Among spectators only two values were checked, water's binding among O on Ru and CO's barrier to burning among O on Rh (with 0.44 of a layer, against the measured 0.5), and the mean absolute error was 0.18 eV (20% of the mean size) in rev-vdW-DF2, 0.33 (37%) in r²SCAN+rVV10, 0.18 (21%) in optB88-vdW and 0.27 (30%) in RPBE. These are too few for a pass.", "A lower arrangement may exist. A fragment that is no step's reactant has seldom had such a start.", "Of 161 random states and tops on covered faces, a search twice as long from another seed found one lower by over 0.1 eV for 29 (18%), by 1.12 eV at most, and only a higher one for 25. It found one for 1 of the 2 that had none.", "In 14 random cases with no spin in the narrower cells, VASP's r²SCAN+rVV10 gave the saddles' heights over their two ends within 0.008 eV of this program's on average (1.0% of their mean size), and 0.04 eV at worst."], "outcome": "The top is a saddle that was converged on DFT's forces, with a negative curvature along its mode. DFT relaxations from its two sides gave the structures before and after it. Those could stop at 0.05 eV/Å, so either may be a shelf and no true minimum. It's the highest point of a path of several stages, not all of which DFT followed. The Rh–O distance is already 2.46 Å in the minimum before this saddle, which is past what counts as a bond. ", "top_above_the_reactants_eV": {"covered": {"r²SCAN+rVV10": 0.48, "optB88-vdW": 0.44, "RPBE": 0.9}, "clean": {"rev-vdW-DF2": 0.87, "r²SCAN+rVV10": 0.89, "optB88-vdW": 0.9, "RPBE": 0.88}}, "top_above_the_free_molecule_eV": {"covered": {"r²SCAN+rVV10": -3.24, "optB88-vdW": -2.89, "RPBE": -0.35, "signs": "agree"}, "clean": {"rev-vdW-DF2": -2.52, "r²SCAN+rVV10": -3.37, "optB88-vdW": -2.52, "RPBE": 0.47}}, "rise_of_the_top_from_the_clean_face_eV": {"r²SCAN+rVV10": 0.13, "optB88-vdW": -0.37, "RPBE": -0.82, "signs": "differ"}, "rates": {"about": "By transition-state theory, at kT/h over the highest in free energy of the top and the two sides, with no tunnelling, diffusion or count of equivalent paths. Where two fragments meet, a constant is per site, and is to be multiplied by both coverages. The adsorbate's atoms vibrate harmonically on a rigid slab, with imaginary modes and those under 50 cm⁻¹ raised to that, which understates the entropy of what is loosely bound. They leave out the layer's own vibrations and the entropy of its arrangements. The products apart have no energy here, so no rise to them is counted.", "°C": [200, 300, 400], "forward": {"rev-vdW-DF2_zero_point_change_to_the_top_eV": -0.02, "rev-vdW-DF2_prefactor_over_the_top_at_300_°C_per_s": "1.6e+12", "log10_rate_constant_per_s": {"rev-vdW-DF2": [8.6, 9.2, 9.6], "r²SCAN+rVV10": [7.3, 8.2, 8.8], "optB88-vdW": [7.7, 8.5, 9.0], "RPBE": [2.8, 4.5, 5.6], "range": [5.8, 4.7, 4.0], "range_without_RPBE": [1.3, 1.0, 0.8]}}, "from_the_gas": {"about": "Of an ideal gas that is trapped at every collision, and then either leaves or takes this step, on 15 sites a nm².", "collisions_per_site_and_s_at_10_Pa": [4200.0, 3800.0, 3500.0], "log10_chance_per_collision": {"rev-vdW-DF2": [0.0, 0.0, 0.0], "r²SCAN+rVV10": [0.0, 0.0, 0.0], "optB88-vdW": [0.0, 0.0, 0.0], "RPBE": [-4.8, -5.3, -5.7], "range": [4.8, 5.3, 5.7], "range_without_RPBE": [0.0, 0.0, 0.0]}}}, "in_rev-vdW-DF2": {"apart": {"Rh(hfac)(CO)2*": "Rh to 2 B; C to 1 B (×3); O to 1 B"}, "along_the_path": {"before": {"eV_against_the_top_on_the_structures_mesh": -0.03, "parting_Rh1–O11_Å": 2.46, "bonded": "Rh to 4 B and 1 Rh; O to 1 B (×2); C to 1 B (×3)"}, "top": {"eV_against_the_top_on_the_structures_mesh": 0.0, "parting_Rh1–O11_Å": 2.58, "bonded": "Rh to 3 B and 1 Rh; O to 1 B (×2); C to 1 B (×3)"}, "after": {"eV_against_the_top_on_the_structures_mesh": -0.75, "parting_Rh1–O11_Å": 3.24, "bonded": "Rh to 4 B and 1 Rh; O to 1 B (×2); C to 1 B (×3)"}}, "at_the_top": {"bonds_to_the_slab_Å": {"Rh1–B(l)": [2.17, 2.24, 2.48], "Rh1–Rh(s)": [2.94], "O6–B(l)": [1.39], "C7–B(l)": [1.65], "C8–B(l)": [1.61], "C10–B(l)": [1.62], "O11–B(l)": [1.37]}, "own_bonds_Å": {"Rh1–C2": 1.94, "C2–O3": 1.15, "Rh1–C4": 1.88, "C4–O5": 1.15, "O6–C7": 1.43, "C7–C8": 1.57, "C8–C10": 1.53, "C10–O11": 1.46, "C10–C12": 1.52, "C12–F13": 1.35, "C12–F14": 1.36, "C12–F15": 1.36, "C7–C16": 1.53, "C16–F17": 1.36, "C16–F18": 1.35, "C16–F19": 1.35}, "bader_charge_e": -3.0, "bader_charges_e": {"Rh1": 0.39, "C2": 1.0, "O3": -1.09, "C4": 1.06, "O5": -1.07, "O6": -1.27, "C7": 0.06, "C8": -0.53, "C10": -0.06, "O11": -1.29, "C12": 1.74, "F13": -0.62, "F14": -0.63, "F15": -0.63, "C16": 1.74, "F17": -0.63, "F18": -0.62, "F19": -0.62}, "work_function_eV": {"the_layer_alone": 5.3, "with_it": 5.69}, "wavenumbers_cm-1": "30 49 56 59 63 69 71 75 77 90 103 125 149 179 204 249 253 273 278 318 321 331 336 404 409 444 453 473 488 492 515 552 563 615 644 676 699 741 796 818 893 922 936 944 1015 1067 1089 1090 1096 1104 1117 1187 1232 1276 1993 2054 2962", "structure_Å": "Rh1 0.00 0.00 2.47; C2 -0.76 1.43 3.53; O3 -1.19 2.06 4.39; C4 0.11 -1.02 4.05; O5 0.11 -1.63 5.02; O6 2.72 -0.85 3.27; C7 4.11 -0.50 3.33; C8 4.37 0.99 2.94; H9 5.26 1.33 3.51; C10 3.32 2.10 2.96; O11 2.00 1.64 2.59; C12 3.15 2.86 4.27; F13 2.64 2.08 5.24; F14 4.35 3.34 4.70; F15 2.31 3.92 4.12; C16 4.61 -0.92 4.71; F17 5.91 -0.58 4.87; F18 4.51 -2.26 4.86; F19 3.91 -0.35 5.72; Rh(s) -0.43 -0.86 -0.31; B(l) -0.32 2.08 1.15; B(l) 0.68 -1.84 1.38; B(l) -1.17 -1.63 1.63; B(l) 2.26 -1.48 2.12; B(l) 4.95 -1.21 2.09; B(l) 4.83 0.71 1.42; B(l) 3.72 2.95 1.63; B(l) 2.03 1.87 1.24"}}, "doubts": ["Some of these results are doubtful; see the notes after them."], "notes_on_the_results": {"doubts": ["Rh(hfac)(CO)2* moves an atom of the slab or the layer by 1.21 Å, so it doesn't simply lie on the face as that was cut.", "On a rigid slab the saddle has no imaginary mode, so its lowest one is left out of the rates.", "The top moves an atom of the slab or the layer by 1.23 Å, so it doesn't simply lie on the face as that was cut."]}, "run_times": ["a search for a fragment's layers with the learned potential PET-MAD (137 atoms): 9,647 s on 16 vCPUs (Intel Xeon).", "anneals by molecular dynamics, and relaxations with a learned potential, and not DFT (137 atoms): 132 s on one shared H100.", "relaxations with a learned potential, and not DFT (137 atoms): 2 s on one shared H100.", "rev-vdW-DF2 relaxation of a slab in our DFT code, 5 runs (137 atoms): 223 to 863 s each on 16 vCPUs (AMD EPYC, Intel Xeon).", "rev-vdW-DF2 single point on a slab in our DFT code, with a search for lower electronic states, 2 runs (137 atoms): 65 to 3,332 s each on 16 vCPUs (AMD EPYC, Intel Xeon).", "a search for a fragment's poses with the learned potential PET-MAD (156 atoms): 2,707 s on 16 vCPUs (AMD EPYC).", "a search for a step's saddles with the learned potential PET-MAD (156 atoms): 6,640 s on 16 vCPUs (AMD EPYC).", "rev-vdW-DF2 search for a saddle and its ends in our DFT code, with the learned potential PET-MAD choosing the steps, 3 runs (156 atoms): 561 to 7,453 s each on 16 vCPUs (AMD EPYC).", "a run of our DFT code that needed more memory, 2 runs (137 to 156 atoms): 1,018 to 1,296 s each on 16 vCPUs (AMD EPYC, Intel Xeon).", "rev-vdW-DF2 single point on a slab in our DFT code, with a search for lower electronic states, 2 runs (137 to 156 atoms): 461 to 802 s each on 32 vCPUs (AMD EPYC).", "r²SCAN+rVV10 single point on a slab in our DFT code, with a search for lower electronic states, 2 runs (137 to 156 atoms): 564 to 610 s each on 16 vCPUs (AMD EPYC, Intel Xeon).", "optB88-vdW single point on a slab in our DFT code, with a search for lower electronic states, 2 runs (137 to 156 atoms): 321 to 504 s each on 16 vCPUs (Intel Xeon).", "RPBE single point on a slab in our DFT code, with a search for lower electronic states, 2 runs (137 to 156 atoms): 116 to 430 s each on 16 vCPUs (AMD EPYC, Intel Xeon).", "rev-vdW-DF2 force constants of an adsorbate by finite differences in our DFT code, 4 runs (156 atoms): 964 to 4,297 s each on 16 vCPUs (AMD EPYC, Intel Xeon)."]}